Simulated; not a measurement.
{"formula": "Cs2PuSe2Cl2", "space_group": "I4/mmm", "property": "band gap", "method": {"name": "HSE06, without phonons or spin–orbit coupling", "program": "dft"}, "notes": ["HSE06 exaggerates a metal's splitting of the spins, and can make a half-metal of one that really has no such gap, or no moments.", "The calculation keeps the crystal's symmetry, so it could miss a gap that needs orbitals or charges to order, or atoms to pair.", "The remaining notes are on the crystal's structure and ground state.", "A partly filled 5f shell has several states in r²SCAN, and a calculation can end in one that is up to 0.1 eV per atom above the lowest, with another gap and another ranking of the magnetic orders.", "r²SCAN puts the filled 5f levels of plutonium too high and the empty ones too low, which can close a gap, and then makes its magnetic order unreliable.", "r²SCAN+rVV10 can give a metal moments that are too large, or that the real one lacks, and can choose the wrong order."], "caution": "Some of these results are doubtful; see the notes after them.", "values": {"band_gap_eV": 0.0, "gap_of_one_spin_eV": 3.55}, "structure": {"cell": {"a": 5.493, "c": 17.336}, "sites": [["Cs", "4e", 0, 0, 0.3559], ["Pu", "2a", 0, 0, 0], ["Se", "4c", 0, 0.5, 0], ["Cl", "4e", 0, 0, 0.157]], "relaxed_in": "r²SCAN+rVV10", "starting_structure": "a calculated one from the Alexandria database"}, "ground_state": {"method": "r²SCAN+rVV10", "program": "dft", "energy_above_hull_meV_per_atom": 99, "band_gap_eV": 0.0, "band_gap_with_spin_orbit_eV": 0.0, "magnetic_order": "ferromagnetic", "kind_of_order_is_decided_in_this_method": false}, "notes_on_the_results": {"notes": ["The bands touch, cross or nearly do, so any gap is under 0.05 eV.", "The band edges aren't followed once the gap has closed, so how far the bands overlap or have crossed is unknown.", "It is a half-metal in HSE06: the minority spin has a gap of 3.55 eV, with the Fermi level about 0.3 eV above the gap's lower edge.", "In r²SCAN+rVV10 it is a half-metal too.", "The remaining notes are on the crystal's structure and ground state.", "The ground state's moments on plutonium are the spins alone, without the orbital moments that spin–orbit coupling brings. The real moments on plutonium, and their order, may be quite different, or they may vanish.", "The magnetic order is undecided, since an order that lay near or below parallel spins in rougher runs has no final run on this structure.", "A distortion to a lower symmetry strains the crystal by up to 0.5% and shifts atoms by up to 0.03 Å, which is averaged out in the structure that is given.", "The ground state's bands, in r²SCAN+rVV10, touch or overlap only slightly, and that functional can close a real gap.", "Spin–orbit coupling takes the ground state's density of states at the Fermi level from 0.13 to 0.23 per eV per atom."], "on_the_method": {"known_error": "In our tests HSE06 and r²SCAN disagreed on which magnets are half-metals, as on Co₂MnSi and Co₂FeSi, and we have no test of one spin's gap against measurement."}}, "run_times": {"this_property": ["HSE06 single point with band energies, 4 runs (7 atoms, 64 k-points, spin-polarised): from 16 min (bands at 7 k-points) to 19 min (bands at 15 k-points) on 16 vCPUs (AMD EPYC), summing to 70 min.", "PBEsol+U single point, 2 runs (7 atoms, 9 k-points, spin-polarised): 3 to 7 s each on 4 vCPUs (AMD EPYC).", "PBEsol+U search for the lowest filling of the orbitals (7 atoms, 9 k-points, spin-polarised, light settings): 31 s on 4 vCPUs (AMD EPYC).", "Together these used 19 vCPU-hours."]}}